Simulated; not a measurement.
{"formula": "La2ZnO4", "space_group": "Pnma", "property": "infrared spectrum", "method": {"name": "r²SCAN, from the harmonic vibrations at Γ and the Born charges", "program": "dft", "known_error": "In our tests of r²SCAN on 200 measured infrared and Raman lines of 41 crystals, half of the frequencies were within 1.6% and nine in ten within 7%, soft ones worst, but no intensity was compared with a measurement."}, "notes": ["By symmetry, the optical modes are 14Ag + 7B1g + 14B2g + 7B3g, seen in Raman spectra alone; 13B1u + 6B2u + 13B3u, seen in infrared spectra alone; and 7Au, seen in neither.", "Only a few kinds of bond are examined in naming a mode's motion, so it may also stretch others.", "The lines are at their harmonic, transverse frequencies. Stability away from Γ wasn't calculated. Intensities are areas, averaged over directions and for a mole of the formula as it's written. A relative one has the largest as 100, and is null where symmetry forbids the line. Brackets give the direction of the field that is absorbed. Only the main shares of the kinetic energy are given.", "The remaining notes are on the crystal's structure and ground state.", "The gap in r²SCAN is typically 20 to 30% too narrow, by our tests."], "caution": "Some of these results are doubtful; see the notes after them.", "structure": {"cell": {"a": 11.389, "b": 3.835, "c": 11.044}, "sites": [["La", "4c", 0.0972, 0.25, 0.1935], ["La", "4c", 0.113, 0.25, 0.5931], ["Zn", "4c", 0.1896, 0.25, 0.8838], ["O", "4c", 0.0177, 0.25, 0.3932], ["O", "4c", 0.0339, 0.25, 0.8268], ["O", "4c", 0.2535, 0.25, 0.0368], ["O", "4c", 0.2799, 0.25, 0.7403]], "relaxed_in": "r²SCAN", "starting_structure": "a calculated one from the Materials Project"}, "values": {"infrared_active_lines": 32, "strongest_line_cm-1": 251, "its_intensity_km_per_mol": 1092, "total_intensity_km_per_mol": 5185, "highest_polar_longitudinal_frequency_cm-1": 673, "lines": [{"frequency_cm-1": 50, "symmetry": "Ag", "relative_intensity": null, "raman_active": true, "kinetic_energy": "La 52%, Zn 39%"}, {"frequency_cm-1": 56, "symmetry": "B1g", "relative_intensity": null, "raman_active": true, "kinetic_energy": "La 79%"}, {"frequency_cm-1": 67, "symmetry": "Au", "relative_intensity": null, "raman_active": false, "kinetic_energy": "La 87%"}, {"frequency_cm-1": 68, "symmetry": "B3u (∥ a)", "relative_intensity": 0, "raman_active": false, "kinetic_energy": "La 85%"}, {"frequency_cm-1": 74, "symmetry": "B3g", "relative_intensity": null, "raman_active": true, "kinetic_energy": "La 85%"}, {"frequency_cm-1": 75, "symmetry": "Ag", "relative_intensity": null, "raman_active": true, "kinetic_energy": "La 87%"}, {"frequency_cm-1": 76, "symmetry": "Au", "relative_intensity": null, "raman_active": false, "kinetic_energy": "La 80%"}, {"frequency_cm-1": 86, "symmetry": "B2g", "relative_intensity": null, "raman_active": true, "kinetic_energy": "La 77%, O 15%"}, {"frequency_cm-1": 89, "symmetry": "B1u (∥ c)", "relative_intensity": 0, "raman_active": false, "kinetic_energy": "La 92%"}, {"frequency_cm-1": 92, "symmetry": "B3g", "relative_intensity": null, "raman_active": true, "kinetic_energy": "Zn 69%, La 25%", "motion": "shifts ZnO₃ groups"}, {"frequency_cm-1": 95, "symmetry": "Ag", "relative_intensity": null, "raman_active": true, "kinetic_energy": "La 66%, Zn 21%"}, {"frequency_cm-1": 96, "symmetry": "B1g", "relative_intensity": null, "raman_active": true, "kinetic_energy": "Zn 71%, La 25%"}, {"frequency_cm-1": 97, "symmetry": "B3u (∥ a)", "relative_intensity": 0, "raman_active": false, "kinetic_energy": "La 50%, Zn 27%, O 22%"}, {"frequency_cm-1": 98, "symmetry": "B2u (∥ b)", "relative_intensity": 0, "raman_active": false, "kinetic_energy": "La 62%, Zn 35%"}, {"frequency_cm-1": 104, "symmetry": "Au", "relative_intensity": null, "raman_active": false, "kinetic_energy": "Zn 90%", "motion": "shifts ZnO₃ groups"}, {"frequency_cm-1": 111, "symmetry": "B2u (∥ b)", "relative_intensity": 2, "raman_active": false, "kinetic_energy": "La 53%, Zn 45%"}, {"frequency_cm-1": 111, "symmetry": "B2g", "relative_intensity": null, "raman_active": true, "kinetic_energy": "La 80%"}, {"frequency_cm-1": 112, "symmetry": "B3g", "relative_intensity": null, "raman_active": true, "kinetic_energy": "La 73%, Zn 26%"}, {"frequency_cm-1": 120, "symmetry": "B3u (∥ a)", "relative_intensity": 0, "raman_active": false, "kinetic_energy": "O 50%, La 44%"}, {"frequency_cm-1": 121, "symmetry": "B1g", "relative_intensity": null, "raman_active": true, "kinetic_energy": "La 81%, Zn 19%"}, {"frequency_cm-1": 123, "symmetry": "B1u (∥ c)", "relative_intensity": 3, "raman_active": false, "kinetic_energy": "La 58%, Zn 27%"}, {"frequency_cm-1": 143, "symmetry": "B2g", "relative_intensity": null, "raman_active": true, "kinetic_energy": "La 50%, Zn 37%"}, {"frequency_cm-1": 147, "symmetry": "B2g", "relative_intensity": null, "raman_active": true, "kinetic_energy": "La 80%, Zn 15%"}, {"frequency_cm-1": 149, "symmetry": "Ag", "relative_intensity": null, "raman_active": true, "kinetic_energy": "O 40%, La 34%, Zn 26%"}, {"frequency_cm-1": 152, "symmetry": "B1u (∥ c)", "relative_intensity": 10, "raman_active": false, "kinetic_energy": "Zn 44%, O 34%, La 22%"}, {"frequency_cm-1": 158, "symmetry": "B2g", "relative_intensity": null, "raman_active": true, "kinetic_energy": "Zn 56%, La 28%, O 16%"}, {"frequency_cm-1": 162, "symmetry": "B1u (∥ c)", "relative_intensity": 11, "raman_active": false, "kinetic_energy": "La 59%, O 41%"}, {"frequency_cm-1": 179, "symmetry": "B1u (∥ c)", "relative_intensity": 8, "raman_active": false, "kinetic_energy": "La 50%, Zn 38%"}, {"frequency_cm-1": 181, "symmetry": "Ag", "relative_intensity": null, "raman_active": true, "kinetic_energy": "La 37%, Zn 34%, O 29%"}, {"frequency_cm-1": 188, "symmetry": "B3u (∥ a)", "relative_intensity": 2, "raman_active": false, "kinetic_energy": "Zn 45%, La 44%"}, {"frequency_cm-1": 197, "symmetry": "B3u (∥ a)", "relative_intensity": 10, "raman_active": false, "kinetic_energy": "O 43%, Zn 40%, La 17%"}, {"frequency_cm-1": 205, "symmetry": "B3u (∥ a)", "relative_intensity": 0, "raman_active": false, "kinetic_energy": "La 70%, Zn 18%"}, {"frequency_cm-1": 206, "symmetry": "B2g", "relative_intensity": null, "raman_active": true, "kinetic_energy": "La 55%, O 26%, Zn 19%"}, {"frequency_cm-1": 207, "symmetry": "Ag", "relative_intensity": null, "raman_active": true, "kinetic_energy": "La 59%, O 24%, Zn 17%"}, {"frequency_cm-1": 213, "symmetry": "B1u (∥ c)", "relative_intensity": 0, "raman_active": false, "kinetic_energy": "O 38%, Zn 34%, La 28%"}, {"frequency_cm-1": 220, "symmetry": "B1g", "relative_intensity": null, "raman_active": true, "kinetic_energy": "O 88%", "motion": "turns ZnO₃ groups"}, {"frequency_cm-1": 221, "symmetry": "Au", "relative_intensity": null, "raman_active": false, "kinetic_energy": "O 89%", "motion": "turns ZnO₃ groups"}, {"frequency_cm-1": 229, "symmetry": "B2g", "relative_intensity": null, "raman_active": true, "kinetic_energy": "O 70%, Zn 21%"}, {"frequency_cm-1": 230, "symmetry": "B3g", "relative_intensity": null, "raman_active": true, "kinetic_energy": "O 88%", "motion": "turns ZnO₃ groups"}, {"frequency_cm-1": 231, "symmetry": "B2u (∥ b)", "relative_intensity": 55, "raman_active": false, "kinetic_energy": "O 92%", "motion": "stretches La–O"}, {"frequency_cm-1": 233, "symmetry": "Ag", "relative_intensity": null, "raman_active": true, "kinetic_energy": "La 52%, O 42%"}, {"frequency_cm-1": 244, "symmetry": "Au", "relative_intensity": null, "raman_active": false, "kinetic_energy": "O 88%", "motion": "turns ZnO₃ groups"}, {"frequency_cm-1": 251, "symmetry": "B3u (∥ a)", "relative_intensity": 100, "raman_active": false, "kinetic_energy": "O 85%", "motion": "stretches La–O"}, {"frequency_cm-1": 259, "symmetry": "B3g", "relative_intensity": null, "raman_active": true, "kinetic_energy": "O 94%", "motion": "turns ZnO₃ groups"}, {"frequency_cm-1": 263, "symmetry": "B1u (∥ c)", "relative_intensity": 34, "raman_active": false, "kinetic_energy": "O 90%", "motion": "stretches La–O"}, {"frequency_cm-1": 267, "symmetry": "B2u (∥ b)", "relative_intensity": 86, "raman_active": false, "kinetic_energy": "O 91%", "motion": "stretches La–O"}, {"frequency_cm-1": 272, "symmetry": "Ag", "relative_intensity": null, "raman_active": true, "kinetic_energy": "O 81%", "motion": "stretches La–O"}, {"frequency_cm-1": 277, "symmetry": "B1g", "relative_intensity": null, "raman_active": true, "kinetic_energy": "O 96%", "motion": "stretches La–O"}, {"frequency_cm-1": 287, "symmetry": "B2u (∥ b)", "relative_intensity": 2, "raman_active": false, "kinetic_energy": "O 98%", "motion": "turns ZnO₃ groups"}, {"frequency_cm-1": 297, "symmetry": "Ag", "relative_intensity": null, "raman_active": true, "kinetic_energy": "O 97%", "motion": "bends ZnO₃ groups"}, {"frequency_cm-1": 298, "symmetry": "Au", "relative_intensity": null, "raman_active": false, "kinetic_energy": "O 98%", "motion": "stretches La–O"}, {"frequency_cm-1": 299, "symmetry": "B1g", "relative_intensity": null, "raman_active": true, "kinetic_energy": "O 98%", "motion": "stretches La–O"}, {"frequency_cm-1": 300, "symmetry": "B3u (∥ a)", "relative_intensity": 11, "raman_active": false, "kinetic_energy": "O 94%", "motion": "stretches La–O"}, {"frequency_cm-1": 305, "symmetry": "B2g", "relative_intensity": null, "raman_active": true, "kinetic_energy": "O 93%", "motion": "stretches La–O"}, {"frequency_cm-1": 306, "symmetry": "B1u (∥ c)", "relative_intensity": 29, "raman_active": false, "kinetic_energy": "O 92%", "motion": "bends ZnO₃ groups"}, {"frequency_cm-1": 306, "symmetry": "B2u (∥ b)", "relative_intensity": 2, "raman_active": false, "kinetic_energy": "O 99%", "motion": "stretches La–O"}, {"frequency_cm-1": 309, "symmetry": "B3g", "relative_intensity": null, "raman_active": true, "kinetic_energy": "O 99%", "motion": "stretches La–O"}, {"frequency_cm-1": 314, "symmetry": "B2g", "relative_intensity": null, "raman_active": true, "kinetic_energy": "O 97%", "motion": "bends ZnO₃ groups"}, {"frequency_cm-1": 317, "symmetry": "Au", "relative_intensity": null, "raman_active": false, "kinetic_energy": "O 99%", "motion": "bends ZnO₃ groups"}, {"frequency_cm-1": 322, "symmetry": "Ag", "relative_intensity": null, "raman_active": true, "kinetic_energy": "O 86%", "motion": "bends ZnO₃ groups"}, {"frequency_cm-1": 326, "symmetry": "B1g", "relative_intensity": null, "raman_active": true, "kinetic_energy": "O 100%", "motion": "stretches La–O"}, {"frequency_cm-1": 326, "symmetry": "B3g", "relative_intensity": null, "raman_active": true, "kinetic_energy": "O 100%", "motion": "stretches La–O"}, {"frequency_cm-1": 389, "symmetry": "B1u (∥ c)", "relative_intensity": 11, "raman_active": false, "kinetic_energy": "O 95%", "motion": "stretches La–O"}, {"frequency_cm-1": 402, "symmetry": "B3u (∥ a)", "relative_intensity": 8, "raman_active": false, "kinetic_energy": "O 94%", "motion": "stretches La–O"}, {"frequency_cm-1": 405, "symmetry": "B2g", "relative_intensity": null, "raman_active": true, "kinetic_energy": "O 95%", "motion": "stretches La–O"}, {"frequency_cm-1": 437, "symmetry": "B1u (∥ c)", "relative_intensity": 4, "raman_active": false, "kinetic_energy": "O 88%", "motion": "stretches La–O"}, {"frequency_cm-1": 437, "symmetry": "B3u (∥ a)", "relative_intensity": 5, "raman_active": false, "kinetic_energy": "O 96%", "motion": "stretches La–O"}, {"frequency_cm-1": 462, "symmetry": "Ag", "relative_intensity": null, "raman_active": true, "kinetic_energy": "O 94%", "motion": "stretches La–O"}, {"frequency_cm-1": 469, "symmetry": "B2g", "relative_intensity": null, "raman_active": true, "kinetic_energy": "O 93%", "motion": "stretches La–O"}, {"frequency_cm-1": 493, "symmetry": "Ag", "relative_intensity": null, "raman_active": true, "kinetic_energy": "O 89%", "motion": "stretches Zn–O antisymmetrically"}, {"frequency_cm-1": 497, "symmetry": "B3u (∥ a)", "relative_intensity": 36, "raman_active": false, "kinetic_energy": "O 89%", "motion": "stretches Zn–O antisymmetrically"}, {"frequency_cm-1": 571, "symmetry": "B1u (∥ c)", "relative_intensity": 34, "raman_active": false, "kinetic_energy": "O 87%", "motion": "stretches Zn–O antisymmetrically"}, {"frequency_cm-1": 597, "symmetry": "B2g", "relative_intensity": null, "raman_active": true, "kinetic_energy": "O 84%, Zn 15%", "motion": "stretches Zn–O antisymmetrically"}, {"frequency_cm-1": 607, "symmetry": "Ag", "relative_intensity": null, "raman_active": true, "kinetic_energy": "O 85%", "motion": "stretches Zn–O antisymmetrically"}, {"frequency_cm-1": 613, "symmetry": "B2g", "relative_intensity": null, "raman_active": true, "kinetic_energy": "O 88%", "motion": "stretches Zn–O antisymmetrically"}, {"frequency_cm-1": 621, "symmetry": "B1u (∥ c)", "relative_intensity": 4, "raman_active": false, "kinetic_energy": "O 94%", "motion": "stretches Zn–O"}, {"frequency_cm-1": 634, "symmetry": "B3u (∥ a)", "relative_intensity": 0, "raman_active": false, "kinetic_energy": "O 98%", "motion": "stretches Zn–O symmetrically"}, {"frequency_cm-1": 635, "symmetry": "B1u (∥ c)", "relative_intensity": 2, "raman_active": false, "kinetic_energy": "O 91%", "motion": "stretches Zn–O"}, {"frequency_cm-1": 635, "symmetry": "B2g", "relative_intensity": null, "raman_active": true, "kinetic_energy": "O 95%", "motion": "stretches Zn–O"}, {"frequency_cm-1": 638, "symmetry": "Ag", "relative_intensity": null, "raman_active": true, "kinetic_energy": "O 99%", "motion": "stretches Zn–O symmetrically"}, {"frequency_cm-1": 662, "symmetry": "B3u (∥ a)", "relative_intensity": 4, "raman_active": false, "kinetic_energy": "O 84%, Zn 15%", "motion": "stretches Zn–O antisymmetrically"}]}, "ground_state": {"method": "r²SCAN", "program": "dft", "energy_above_hull_meV_per_atom": 37, "magnetic_order": "none"}, "notes_on_the_results": {"notes": ["The second strongest line, at 267 cm⁻¹, is 86% as strong as the strongest, so a small error could make them change places.", "The Born charges, as means over directions and each element's atoms, are 3.97 for La, 1.71 for Zn and −2.41 for O. A line's dipole needn't follow from the mean Born charges, since their principal values run from 2.92 to 4.60 for La, from 0.55 to 2.55 for Zn and from −2.95 to −1.82 for O."]}, "run_times": {"this_property": ["r²SCAN DFPT Γ-point phonons, permittivity and Born charges with their ground state (28 atoms, 20 k-points, further k-points of its own for the field's response): 87 s on 16 vCPUs (AMD EPYC)."]}}